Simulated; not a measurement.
{"formula": "LiOH", "space_group": "P4/nmm", "property": "relaxed structure and ground state", "method": {"name": "BEEF-vdW", "program": "VASP 6.6.1", "in_general": "The crystal is relaxed with density functional theory in VASP, a plane-wave PAW code, using BEEF-vdW, a nonlocal van der Waals functional that was trained on molecules, solids and surfaces, with spin. DFT starts from a learned potential's guess (PET-MAD or PET-OMat) where that lies near the starting structure, and from the starting structure too where the guess goes far. A few collinear magnetic orders are tried wherever a moment survives, and the relaxation keeps the starting symmetry unless such an order lowers it. All this is at 0 K, for perfectly ordered crystals, without zero-point energy, spin–orbit coupling or a Hubbard U. VASP gives the energies, forces and stresses, and our own optimiser moves the atoms and the cell, with the stress corrected for the finite cutoff."}, "structure": {"origin_choice": 2, "cell": {"a": 3.586, "c": 4.717}, "sites": [["Li", "2a", 0.75, 0.25, 0], ["O", "2c", 0.25, 0.25, 0.1807], ["H", "2c", 0.25, 0.25, 0.3841]], "relaxed_in": "BEEF-vdW", "starting_structure": "a measured one from the Crystallography Open Database", "before_relaxation": {"space_group": "P4/nmm", "origin_choice": 2, "cell": {"a": 3.546, "c": 4.334}, "sites": [["Li", "2a", 0.75, 0.25, 0], ["O", "2c", 0.25, 0.25, 0.1941], ["H", "2c", 0.25, 0.25, 0.4072]]}}, "values": {"volume_Å3_per_atom": 10.11, "density_g_per_cm3": 1.31, "formation_energy_eV_per_atom": -1.579, "band_gap_eV": 4.15, "least_direct_gap_eV": 4.15, "magnetic_order": "none"}, "measured": ["Measured at an unlisted temperature: a = 3.546 Å and c = 4.334 Å (Wyckoff, Crystal Structures, volume 1, 1963; COD 9008958). The relaxed volume is 11.3% larger. In the measured cell, the relaxed fractional coordinates put every atom within 0.10 Å of its measured place."], "notes_on_the_results": {"notes": ["Relaxed LiOH: space group P4/nmm, 6 atoms in the primitive cell, 10.11 Å³ per atom, 1.31 g/cm³", "Neighbours: Li has 4 O at 1.99 Å [LiO₄, with angles of 101 and 129°]. O has 1 H at 0.96 Å and 4 Li at 1.99 Å. H has 1 O at 0.96 Å. The shortest Li–Li distance is 2.54 Å.", "The strongest bonds, judged by their lengths, form layers, and the shortest contact between those is H–H at 2.76 Å. Between atoms other than H it is O–O at 3.94 Å.", "Formation energy: −1.579 eV per atom, from bcc Li (space group Im-3m), O₂ molecules and H₂ molecules.", "Magnetism: no moments survive from a start with parallel spins.", "Band gap (BEEF-vdW): 4.15 eV, direct, at Γ."]}, "run_times": {"this_calculation": ["VASP, BEEF-vdW single point (6 atoms, 5×5×5 k-mesh, spin-polarised, light settings): 24 s on 16 vCPUs (AMD EPYC).", "The learned potential PET-OMat, finite-difference Hessian to precondition DFT's relaxation, 3 runs (6 atoms): 8 to 12 s each on 4 vCPUs (AMD EPYC), summing to 31 s.", "VASP, BEEF-vdW relaxation, 3 runs (6 atoms): from 26 s (72 k-points, 3 steps) to 75 s (360 k-points, 3 steps) on 16 vCPUs, summing to 2.5 min.", "VASP, BEEF-vdW single point with band energies (6 atoms, 150 k-points, bands at 93 k-points): 28 s on 16 vCPUs (AMD EPYC).", "Together these used 55 vCPU-minutes."]}}